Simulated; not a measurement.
{"series": "O going under ZrSi₂(021)", "what_changes": "the coverage", "about": "These values are gathered from the members' own records, and the series may have further members that aren't given here. A pair of members is compared in the methods that have both. The methods disagree on it if two put it in opposite orders, each by more than any stated margin, and it's otherwise too close to tell if one is within that margin. Signs are counted likewise. A percentage is null where the mean size is within the margin. Agreement between methods doesn't show that they're right.", "quantities": [{"quantity": "the shallow state's energy over that on the face, in eV", "methods_and_checks": ["Plane-wave PAW DFT in VASP 6.6.1, with its usual datasets at 450 eV. rev-vdW-DF2 made the structures, from the proposals of the learned potential PET-MAD. RPBE, BEEF-vdW and r²SCAN+rVV10 are single points on those, with all lengths scaled to each one's own lattice. The face is an ideal one, in a small cell with no other defect, and energies are electronic unless they say otherwise. The shallow zone is the first 2 to 3 Å under the face, and the deep one the next as many. The values are for one atom going under, while any others stay on the face. Our check against measurements, mostly quoted ones, had only lone atoms in pure metals, with no halogen and only two on a lattice site. It added the interstitials' zero-point energies. For the deepest H's energy against the enthalpy of solution in the bulk, in 14 cases (H), rev-vdW-DF2 was off by a mean 0.11 eV (24% of their mean size), and by 21% in the changes between them, which met our mark. The first figure is 42% in RPBE, 52% in BEEF-vdW and 23% in r²SCAN+rVV10. For the face's state against the deepest, beside the enthalpy of segregation, in 15 cases (C, S, Si and H), rev-vdW-DF2 was off by a mean 0.29 eV (23% of their mean size), and by 56% in the changes between them, which missed our mark. The first figure is 25% in RPBE, 25% in BEEF-vdW and 30% in r²SCAN+rVV10. Those on a lattice site were off by 0.70 eV (50%) and 0.75 eV (79%), against measurements that we had marked beforehand as weak. For the barriers against measured ones, most of which are of diffusion in the bulk and were set beside the inner hop's, in 15 cases (C, H, N and O), rev-vdW-DF2 was off by a mean 0.24 eV (18% of their mean size), and by 34% in the changes between them, which missed our mark. The first figure is 17% in RPBE, 19% in BEEF-vdW and 19% in r²SCAN+rVV10."], "members": [{"member": "1.6 on each nm²", "note": "The top before the shallow state may be too high, as another route couldn't be settled in DFT. Its proposed saddle didn't converge.", "rev-vdW-DF2": 1.84, "RPBE": 1.9, "BEEF-vdW": 1.92, "r²SCAN+rVV10": 1.78}, {"member": "4.9 on each nm²", "rev-vdW-DF2": 1.02, "RPBE": 1.23, "BEEF-vdW": 1.17, "r²SCAN+rVV10": 1.04}, {"member": "9.8 on each nm²", "note": "The shallow state isn't the lowest that was found. A structure with one of the film's atoms moved by over 1.5 Å lies 0.55 eV lower, in rev-vdW-DF2 on the structures' mesh, and such structures weren't sought for themselves. The top before the shallow state is 0.02 eV lower with spin in rev-vdW-DF2, with a moment of 0.6 μB. Every method's energy includes that gain, and the structure wasn't relaxed with it.", "rev-vdW-DF2": 0.44, "RPBE": 0.67, "BEEF-vdW": 0.55, "r²SCAN+rVV10": 0.57}], "agreement": {"margin": 0.05, "all methods": {"on_each_member's_sign": {"agree": 3, "disagree": 0}, "on_each_pair's_order": {"agree": 3, "disagree": 0}}, "RPBE against rev-vdW-DF2": {"on_each_member's_sign": {"agree": 3, "disagree": 0}, "on_each_pair's_order": {"agree": 3, "disagree": 0}, "mean_difference": 0.167, "mean_absolute_difference_as_percent_of_the_mean_size": 15.2, "mean_absolute_difference_in_changes_between_members_as_percent_of_their_mean_size": 12.1}, "BEEF-vdW against rev-vdW-DF2": {"on_each_member's_sign": {"agree": 3, "disagree": 0}, "on_each_pair's_order": {"agree": 3, "disagree": 0}, "mean_difference": 0.113, "mean_absolute_difference_as_percent_of_the_mean_size": 10.3, "mean_absolute_difference_in_changes_between_members_as_percent_of_their_mean_size": 5.0}, "r²SCAN+rVV10 against rev-vdW-DF2": {"on_each_member's_sign": {"agree": 3, "disagree": 0}, "on_each_pair's_order": {"agree": 3, "disagree": 0}, "mean_difference": 0.03, "mean_absolute_difference_as_percent_of_the_mean_size": 6.4, "mean_absolute_difference_in_changes_between_members_as_percent_of_their_mean_size": 13.6}}}, {"quantity": "the deep state's energy over that on the face, in eV", "methods_and_checks": ["Plane-wave PAW DFT in VASP 6.6.1, with its usual datasets at 450 eV. rev-vdW-DF2 made the structures, from the proposals of the learned potential PET-MAD. RPBE, BEEF-vdW and r²SCAN+rVV10 are single points on those, with all lengths scaled to each one's own lattice. The face is an ideal one, in a small cell with no other defect, and energies are electronic unless they say otherwise. The shallow zone is the first 2 to 3 Å under the face, and the deep one the next as many. The values are for one atom going under, while any others stay on the face. Our check against measurements, mostly quoted ones, had only lone atoms in pure metals, with no halogen and only two on a lattice site. It added the interstitials' zero-point energies. For the deepest H's energy against the enthalpy of solution in the bulk, in 14 cases (H), rev-vdW-DF2 was off by a mean 0.11 eV (24% of their mean size), and by 21% in the changes between them, which met our mark. The first figure is 42% in RPBE, 52% in BEEF-vdW and 23% in r²SCAN+rVV10. For the face's state against the deepest, beside the enthalpy of segregation, in 15 cases (C, S, Si and H), rev-vdW-DF2 was off by a mean 0.29 eV (23% of their mean size), and by 56% in the changes between them, which missed our mark. The first figure is 25% in RPBE, 25% in BEEF-vdW and 30% in r²SCAN+rVV10. Those on a lattice site were off by 0.70 eV (50%) and 0.75 eV (79%), against measurements that we had marked beforehand as weak. For the barriers against measured ones, most of which are of diffusion in the bulk and were set beside the inner hop's, in 15 cases (C, H, N and O), rev-vdW-DF2 was off by a mean 0.24 eV (18% of their mean size), and by 34% in the changes between them, which missed our mark. The first figure is 17% in RPBE, 19% in BEEF-vdW and 19% in r²SCAN+rVV10."], "members": [{"member": "1.6 on each nm²", "note": "The top before the shallow state may be too high, as another route couldn't be settled in DFT. Its proposed saddle didn't converge.", "rev-vdW-DF2": 2.25, "RPBE": 2.33, "BEEF-vdW": 2.35, "r²SCAN+rVV10": 2.24}, {"member": "4.9 on each nm²", "rev-vdW-DF2": 1.75, "RPBE": 1.95, "BEEF-vdW": 1.9, "r²SCAN+rVV10": 1.79}, {"member": "9.8 on each nm²", "note": "The shallow state isn't the lowest that was found. A structure with one of the film's atoms moved by over 1.5 Å lies 0.55 eV lower, in rev-vdW-DF2 on the structures' mesh, and such structures weren't sought for themselves. The top before the shallow state is 0.02 eV lower with spin in rev-vdW-DF2, with a moment of 0.6 μB. Every method's energy includes that gain, and the structure wasn't relaxed with it.", "rev-vdW-DF2": 1.86, "RPBE": 2.1, "BEEF-vdW": 2.09, "r²SCAN+rVV10": 2.07}], "agreement": {"margin": 0.05, "all methods": {"on_each_member's_sign": {"agree": 3, "disagree": 0}, "on_each_pair's_order": {"agree": 3, "disagree": 0}}, "RPBE against rev-vdW-DF2": {"on_each_member's_sign": {"agree": 3, "disagree": 0}, "on_each_pair's_order": {"agree": 3, "disagree": 0}, "mean_difference": 0.173, "mean_absolute_difference_as_percent_of_the_mean_size": 8.9, "mean_absolute_difference_in_changes_between_members_as_percent_of_their_mean_size": 32.0}, "BEEF-vdW against rev-vdW-DF2": {"on_each_member's_sign": {"agree": 3, "disagree": 0}, "on_each_pair's_order": {"agree": 3, "disagree": 0}, "mean_difference": 0.16, "mean_absolute_difference_as_percent_of_the_mean_size": 8.2, "mean_absolute_difference_in_changes_between_members_as_percent_of_their_mean_size": 26.0}, "r²SCAN+rVV10 against rev-vdW-DF2": {"on_each_member's_sign": {"agree": 3, "disagree": 0}, "on_each_pair's_order": {"agree": 3, "disagree": 0}, "mean_difference": 0.08, "mean_absolute_difference_as_percent_of_the_mean_size": 4.4, "mean_absolute_difference_in_changes_between_members_as_percent_of_their_mean_size": 44.0}}}, {"quantity": "the barrier from the face to the shallow state, in eV", "methods_and_checks": ["Plane-wave PAW DFT in VASP 6.6.1, with its usual datasets at 450 eV. rev-vdW-DF2 made the structures, from the proposals of the learned potential PET-MAD. RPBE, BEEF-vdW and r²SCAN+rVV10 are single points on those, with all lengths scaled to each one's own lattice. The face is an ideal one, in a small cell with no other defect, and energies are electronic unless they say otherwise. The shallow zone is the first 2 to 3 Å under the face, and the deep one the next as many. The values are for one atom going under, while any others stay on the face. Our check against measurements, mostly quoted ones, had only lone atoms in pure metals, with no halogen and only two on a lattice site. It added the interstitials' zero-point energies. For the deepest H's energy against the enthalpy of solution in the bulk, in 14 cases (H), rev-vdW-DF2 was off by a mean 0.11 eV (24% of their mean size), and by 21% in the changes between them, which met our mark. The first figure is 42% in RPBE, 52% in BEEF-vdW and 23% in r²SCAN+rVV10. For the face's state against the deepest, beside the enthalpy of segregation, in 15 cases (C, S, Si and H), rev-vdW-DF2 was off by a mean 0.29 eV (23% of their mean size), and by 56% in the changes between them, which missed our mark. The first figure is 25% in RPBE, 25% in BEEF-vdW and 30% in r²SCAN+rVV10. Those on a lattice site were off by 0.70 eV (50%) and 0.75 eV (79%), against measurements that we had marked beforehand as weak. For the barriers against measured ones, most of which are of diffusion in the bulk and were set beside the inner hop's, in 15 cases (C, H, N and O), rev-vdW-DF2 was off by a mean 0.24 eV (18% of their mean size), and by 34% in the changes between them, which missed our mark. The first figure is 17% in RPBE, 19% in BEEF-vdW and 19% in r²SCAN+rVV10."], "members": [{"member": "1.6 on each nm²", "note": "The top before the shallow state may be too high, as another route couldn't be settled in DFT. Its proposed saddle didn't converge.", "rev-vdW-DF2": 2.73, "RPBE": 2.78, "BEEF-vdW": 2.81, "r²SCAN+rVV10": 2.75}, {"member": "4.9 on each nm²", "rev-vdW-DF2": 1.71, "RPBE": 1.92, "BEEF-vdW": 1.9, "r²SCAN+rVV10": 1.88}, {"member": "9.8 on each nm²", "note": "The shallow state isn't the lowest that was found. A structure with one of the film's atoms moved by over 1.5 Å lies 0.55 eV lower, in rev-vdW-DF2 on the structures' mesh, and such structures weren't sought for themselves. The top before the shallow state is 0.02 eV lower with spin in rev-vdW-DF2, with a moment of 0.6 μB. Every method's energy includes that gain, and the structure wasn't relaxed with it.", "rev-vdW-DF2": 0.75, "RPBE": 0.94, "BEEF-vdW": 0.84, "r²SCAN+rVV10": 0.94}], "agreement": {"margin": 0.05, "all methods": {"on_each_member's_sign": {"agree": 3, "disagree": 0}, "on_each_pair's_order": {"agree": 3, "disagree": 0}}, "RPBE against rev-vdW-DF2": {"on_each_member's_sign": {"agree": 3, "disagree": 0}, "on_each_pair's_order": {"agree": 3, "disagree": 0}, "mean_difference": 0.15, "mean_absolute_difference_as_percent_of_the_mean_size": 8.7, "mean_absolute_difference_in_changes_between_members_as_percent_of_their_mean_size": 8.1}, "BEEF-vdW against rev-vdW-DF2": {"on_each_member's_sign": {"agree": 3, "disagree": 0}, "on_each_pair's_order": {"agree": 3, "disagree": 0}, "mean_difference": 0.12, "mean_absolute_difference_as_percent_of_the_mean_size": 6.9, "mean_absolute_difference_in_changes_between_members_as_percent_of_their_mean_size": 5.6}, "r²SCAN+rVV10 against rev-vdW-DF2": {"on_each_member's_sign": {"agree": 3, "disagree": 0}, "on_each_pair's_order": {"agree": 3, "disagree": 0}, "mean_difference": 0.127, "mean_absolute_difference_as_percent_of_the_mean_size": 7.3, "mean_absolute_difference_in_changes_between_members_as_percent_of_their_mean_size": 8.6}}}, {"quantity": "the barrier from the shallow state to the deep state, in eV", "methods_and_checks": ["Plane-wave PAW DFT in VASP 6.6.1, with its usual datasets at 450 eV. rev-vdW-DF2 made the structures, from the proposals of the learned potential PET-MAD. RPBE, BEEF-vdW and r²SCAN+rVV10 are single points on those, with all lengths scaled to each one's own lattice. The face is an ideal one, in a small cell with no other defect, and energies are electronic unless they say otherwise. The shallow zone is the first 2 to 3 Å under the face, and the deep one the next as many. The values are for one atom going under, while any others stay on the face. Our check against measurements, mostly quoted ones, had only lone atoms in pure metals, with no halogen and only two on a lattice site. It added the interstitials' zero-point energies. For the deepest H's energy against the enthalpy of solution in the bulk, in 14 cases (H), rev-vdW-DF2 was off by a mean 0.11 eV (24% of their mean size), and by 21% in the changes between them, which met our mark. The first figure is 42% in RPBE, 52% in BEEF-vdW and 23% in r²SCAN+rVV10. For the face's state against the deepest, beside the enthalpy of segregation, in 15 cases (C, S, Si and H), rev-vdW-DF2 was off by a mean 0.29 eV (23% of their mean size), and by 56% in the changes between them, which missed our mark. The first figure is 25% in RPBE, 25% in BEEF-vdW and 30% in r²SCAN+rVV10. Those on a lattice site were off by 0.70 eV (50%) and 0.75 eV (79%), against measurements that we had marked beforehand as weak. For the barriers against measured ones, most of which are of diffusion in the bulk and were set beside the inner hop's, in 15 cases (C, H, N and O), rev-vdW-DF2 was off by a mean 0.24 eV (18% of their mean size), and by 34% in the changes between them, which missed our mark. The first figure is 17% in RPBE, 19% in BEEF-vdW and 19% in r²SCAN+rVV10."], "members": [{"member": "4.9 on each nm²", "rev-vdW-DF2": 1.25, "RPBE": 1.22, "BEEF-vdW": 1.24, "r²SCAN+rVV10": 1.34}, {"member": "9.8 on each nm²", "note": "The shallow state isn't the lowest that was found. A structure with one of the film's atoms moved by over 1.5 Å lies 0.55 eV lower, in rev-vdW-DF2 on the structures' mesh, and such structures weren't sought for themselves. The top before the shallow state is 0.02 eV lower with spin in rev-vdW-DF2, with a moment of 0.6 μB. Every method's energy includes that gain, and the structure wasn't relaxed with it.", "rev-vdW-DF2": 2.46, "RPBE": 2.45, "BEEF-vdW": 2.59, "r²SCAN+rVV10": 2.65}], "agreement": {"margin": 0.05, "all methods": {"on_each_member's_sign": {"agree": 2, "disagree": 0}, "on_each_pair's_order": {"agree": 1, "disagree": 0}}, "RPBE against rev-vdW-DF2": {"on_each_member's_sign": {"agree": 2, "disagree": 0}, "on_each_pair's_order": {"agree": 1, "disagree": 0}, "mean_difference": -0.02, "mean_absolute_difference_as_percent_of_the_mean_size": 1.1, "mean_absolute_difference_in_changes_between_members_as_percent_of_their_mean_size": 1.7}, "BEEF-vdW against rev-vdW-DF2": {"on_each_member's_sign": {"agree": 2, "disagree": 0}, "on_each_pair's_order": {"agree": 1, "disagree": 0}, "mean_difference": 0.06, "mean_absolute_difference_as_percent_of_the_mean_size": 3.8, "mean_absolute_difference_in_changes_between_members_as_percent_of_their_mean_size": 11.6}, "r²SCAN+rVV10 against rev-vdW-DF2": {"on_each_member's_sign": {"agree": 2, "disagree": 0}, "on_each_pair's_order": {"agree": 1, "disagree": 0}, "mean_difference": 0.14, "mean_absolute_difference_as_percent_of_the_mean_size": 7.5, "mean_absolute_difference_in_changes_between_members_as_percent_of_their_mean_size": 8.3}}}]}